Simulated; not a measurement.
{"formula": "KGeBrF2", "space_group": "P2_1/m", "property": "relaxed structure and formation energy", "method": {"name": "r²SCAN+rVV10", "program": "dft"}, "notes": ["A learned potential took the relaxation's first steps, and DFT finished it. No distortion of lower symmetry was looked for, except any that an order of spins or orbitals brings, so the crystal may be unstable against one.", "The hull is built from a list of measured and predicted phases of these elements, in the same method. Most of those were relaxed by a learned potential and then loosely by DFT, which in a few left the potential's cell as it was.", "The formation energy is relative to bcc K, diamond Ge, solid Br₂ and F₂ molecules.", "Our list of phases has no other structure of this formula, so none was compared.", "The gap of a halide in r²SCAN+rVV10 is typically 25 to 35% too narrow, by our tests."], "structure": {"cell": {"a": 5.824, "b": 6.087, "c": 6.954, "beta": 109.64}, "sites": [["K", "2e", 0.1192, 0.25, 0.3334], ["Ge", "2e", 0.3498, 0.25, 0.8841], ["Br", "2e", 0.7651, 0.25, 0.8232], ["F", "4f", 0.2347, 0.0363, 0.6911]], "relaxed_in": "r²SCAN+rVV10", "before_relaxation": {"source": "a calculated one, made by putting other elements into a structure from the Materials Project or the Crystallography Open Database and relaxing it with the learned potential PET-OMat", "space_group": "P2_1/m", "cell": {"a": 5.994, "b": 6.366, "c": 7.411, "beta": 108.35}, "sites": [["K", "2e", 0.0908, 0.25, 0.3312], ["Ge", "2e", 0.3435, 0.25, 0.8623], ["Br", "2e", 0.7709, 0.25, 0.845], ["F", "4f", 0.242, 0.0412, 0.6768]]}}, "values": {"formation_energy_eV_per_atom": -2.148, "energy_above_hull_meV_per_atom": 69, "cohesive_energy_eV_per_atom": 3.8, "band_gap_eV": 3.93, "gap_is_direct": false, "least_direct_gap_eV": 4.01, "density_g_per_cm3": 3.28, "volume_Å3_per_atom": 23.22, "magnetic_order": "none", "dimensions_of_bonding": 3, "is_polar": false, "nearest_neighbours_Å": {"Ge–F": 1.83, "Ge–Br": 2.59, "K–F": 2.66}, "neighbours": {"K": "4 F (2 at 2.66 and 2 at 2.69 Å) and 3 Br (2 at 3.38 and 1 at 3.45 Å) [1 more Br at 4.14 Å]", "Ge": "2 F at 1.83 Å (91° apart) and 2 Br at 2.59 and 3.29 Å [GeF₂Br trigonal pyramid; 2 more Br at 3.84 Å]", "Br": "2 Ge at 2.59 and 3.29 Å and 3 K (2 at 3.38 and 1 at 3.45 Å)", "F": "1 Ge at 1.83 Å and 2 K at 2.66 and 2.69 Å"}, "shortest_distances_of_other_pairs_Å": {"K–Ge": 3.61, "Ge–Ge": 3.61}, "lowest_mixture_of_other_formulas": [{"formula": "K2GeF6", "space_group": "P-3m1", "share_of_atoms": 0.6, "formation_energy_eV_per_atom": -3.05, "structure_is_from": "the Materials Project"}, {"formula": "KGeBr3", "space_group": "P2_1/m", "share_of_atoms": 0.333, "formation_energy_eV_per_atom": -1.161, "structure_is_from": "the Materials Project"}, {"formula": "Ge", "share_of_atoms": 0.067}], "energy_above_that_mixture_meV_per_atom": 69}, "notes_on_the_results": {"notes": ["Through its 2 Br and 2 F, Ge shares corners with 2 Ge (Ge–Br–Ge 164°). That count leaves out K.", "No moments survive from a start with parallel spins.", "The band gap is indirect, from a point near k = (0.5, 0.44, 0) to the zone-boundary point k = (0.5, 0, −0.5). The least direct gap lies at the zone-boundary point k = (0.5, 0, −0.5). Here k is in the reciprocal axes of the conventional cell."], "on_the_method": {"known_error": "On compounds with a large volume per atom in our tests, it missed measured formation enthalpies by 0.06 eV per atom and volumes by 1.7% on average. Its competing phases and elements may have used any of our builds. Put on one zero, their energies agreed within 0.13 meV per atom in nine of ten, but about one magnetic run in fifty ended in another state."}}, "run_times": {"relaxation_and_ground_state": ["r²SCAN+rVV10 single point, 2 runs (10 atoms): 15 s (160 k-points) and 17 s (36 k-points, spin-polarised) on 4 vCPUs (Intel Xeon).", "r²SCAN+rVV10 relaxation (10 atoms, 36 k-points, 8 steps): 13 s on 16 vCPUs (Intel Xeon).", "r²SCAN+rVV10 single point with band energies, 2 runs (10 atoms, 48 k-points): 6 s (bands at 59 k-points) and 10 s (bands at 114 k-points) on 16 vCPUs (Intel Xeon).", "r²SCAN+rVV10 single point with band energies (10 atoms, 48 k-points, bands at 37 k-points): 11 s on 4 vCPUs (Intel Xeon).", "Together these used 11 vCPU-minutes."]}}